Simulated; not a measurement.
{"subject": "Segregation of Ru in place of Si to the Σ5 (310)[001] symmetric tilt boundary of NiSi2 (fluorite)", "series": ["Guests in place of Si at the Σ5 (310)[001] symmetric tilt boundary of NiSi2 (fluorite), in which the guest changes", "Ru in place of Si at the grain boundaries of NiSi2 (fluorite), in which the boundary changes"], "method": "Plane-wave PAW r²SCAN, at a cutoff of 480 eV, with no spin–orbit coupling, zero-point energy or entropy. The periodic cell has 168 sites and one guest for every 0.92 nm² of the boundary, 10.1 Å from its images. Its size is fixed, and its second boundary, whose atoms are held, is 12.3 Å away. The learned potential PET-MAD proposed forms at the boundary from 91 starts. r²SCAN relaxed 7 of those forms, mostly the likeliest to be lowest. The perfect crystal, in a cell of 96 sites, was searched likewise. Throughout, the perfect crystal included, the guest replaces one Si atom. It may prefer another sort of site, which isn't compared here. A guest beside a vacancy wasn't tried, and a large one may lie lower there. Relaxations ran to 0.015 eV/Å, looser than the program's default, on 4 k-points with a Gaussian smearing of 0.25 eV. Each energy is a single point on 28 k-points, at a smearing of 0.15 eV, with a search for lower electronic states, extrapolated to no smearing. In those the program solves a few k-points and interpolates to the rest, which isn't its default, and the search's trials take a coarser mesh. The other cells' meshes are about as dense. The other methods are such single points on r²SCAN's lowest structures, scaled to their own volume of NiSi2: PBEsol (360 eV, lengths × 1.0007) and RPBE (360 eV, lengths × 1.0174). Neighbours are an element's atoms up to 1.25 times as far as its nearest. A segregation energy is a form's energy less that of the guest's lowest form in the perfect crystal, so a negative one means that the boundary binds it. The perfect crystal's lowest form was also relaxed in r²SCAN in a cell of 324 sites. That changes its lowest energy by -0.13 eV in r²SCAN, and the segregation energies count from there. PBEsol and RPBE take r²SCAN's change. Whether the guest would dissolve or precipitate isn't tested.", "known_errors": "In our tests on 6 cases in conducting compounds, twice the area moved the lowest segregation energy by 0.03 eV on average (3% of the mean size, and at most 0.05 eV), and the change in the work of separation by 0.02 eV on average (2% of the mean size, and at most 0.03 eV). Harder searches on other potentials found a form over 0.05 eV lower, in the bulk or at the boundary, in 1 of 20 random cases, and on the faces in 1 of 20. The wider cells were of NiAl, RuAl and TiN, the searches were in those, ZrN and TaN, and neither had a silicide or an antisite. ", "lab_check": "Too few measurements could be compared to pass or fail our segregation energies in conducting compounds. Against the only one, a loosely measured free energy in NiAl, r²SCAN bound the guest too strongly, by 438% of the measured size.", "clean_boundary": {"method": "r²SCAN", "crystal": "fluorite", "sigma": 5, "disorientation_deg": 36.87, "energy_J_m2": 0.841, "excess_volume_A": 0.36, "roomiest_hole_radius_A": 2.58, "roomiest_hole_radius_in_the_bulk_A": 2.33, "repeat_in_coincidence_cells": 1, "found_by": "A search of 4,698 trials on interatomic potentials, ranked by the learned PET-MAD, varied the grains' slide, the boundary's number of atoms and its repeat, at the crystal's composition. r²SCAN relaxed the lowest candidates, and this is the lowest of those that ended soundly, or the simplest that ties with it."}, "in_the_perfect_crystal": [{"form": "in place of Si", "r²SCAN": {"site_without_the_guest": {"neighbours": "4 Ni at a mean 2.33 Å and 6 Si at a mean 2.69 Å", "Voronoi_volume_A3": 14.0}, "guest_to_neighbours_A": {"Si": [2.52, 2.52, 2.52, 2.52, 2.52, 2.52], "Ni": [2.59, 2.59, 2.59, 2.59]}, "guest_Voronoi_volume_A3": 13.6, "largest_move_of_the_host_A": 0.26, "guest_Bader_charge_e": -0.49}}], "at_the_boundary": [{"form": "in place of Si, on the plane (the roomiest site)", "such_places_per_nm2": 2.18, "r²SCAN": {"site_without_the_guest": {"neighbours": "1 Ni at a mean 2.19 Å and 4 Si at a mean 2.41 Å", "Voronoi_volume_A3": 16.1}, "guest_to_neighbours_A": {"Si": [2.32, 2.32, 2.32, 2.37, 2.86], "Ni": [2.41]}, "guest_Voronoi_volume_A3": 15.5, "largest_move_of_the_host_A": 0.22, "guest_Bader_charge_e": -1.19, "segregation_energy_eV": -0.44}}, {"form": "off its site, on the plane, with one Si site left empty 2.9 Å away", "such_places_per_nm2": 2.18, "r²SCAN": {"site_without_the_guest": {"neighbours": "3 Ni at a mean 2.31 Å and 6 Si at a mean 2.65 Å", "Voronoi_volume_A3": 14.9}, "guest_off_that_site_A": 2.94, "guest_to_neighbours_A": {"Si": [2.29, 2.38, 2.45, 2.51, 2.56, 2.57], "Ni": [2.7, 2.75, 2.79, 2.88]}, "guest_Voronoi_volume_A3": 13.4, "largest_move_of_the_host_A": 1.12, "guest_Bader_charge_e": -0.72, "segregation_energy_eV": -0.27}}, {"form": "off its site, on the plane, with one Si site left empty 2.6 Å away", "such_places_per_nm2": 2.18, "r²SCAN": {"site_without_the_guest": {"neighbours": "3 Ni at a mean 2.33 Å and 6 Si at a mean 2.64 Å", "Voronoi_volume_A3": 14.8}, "guest_off_that_site_A": 2.58, "guest_to_neighbours_A": {"Si": [2.32, 2.38, 2.44, 2.52, 2.52, 2.56, 2.76], "Ni": [2.68, 2.7, 2.74, 3.01]}, "guest_Voronoi_volume_A3": 13.2, "largest_move_of_the_host_A": 1.1, "guest_Bader_charge_e": -0.73, "segregation_energy_eV": -0.08}}, {"form": "in place of Si, 1.2 Å from the plane", "such_places_per_nm2": 2.18, "r²SCAN": {"site_without_the_guest": {"neighbours": "3 Ni at a mean 2.33 Å and 6 Si at a mean 2.72 Å", "Voronoi_volume_A3": 16.0}, "guest_off_that_site_A": 0.38, "guest_to_neighbours_A": {"Si": [2.42, 2.46, 2.53, 2.53, 2.69, 2.69], "Ni": [2.61, 2.67, 2.68, 3.06]}, "guest_Voronoi_volume_A3": 15.2, "largest_move_of_the_host_A": 0.38, "guest_Bader_charge_e": -0.41, "segregation_energy_eV": 0.06}}, {"form": "in place of Si, 1.8 Å from the plane", "such_places_per_nm2": 2.18, "r²SCAN": {"site_without_the_guest": {"neighbours": "3 Ni at a mean 2.27 Å and 6 Si at a mean 2.63 Å", "Voronoi_volume_A3": 14.0}, "guest_off_that_site_A": 0.72, "guest_to_neighbours_A": {"Si": [2.28, 2.34, 2.36, 2.64, 2.76], "Ni": [2.6, 2.66, 2.81, 2.87]}, "guest_Voronoi_volume_A3": 14.6, "largest_move_of_the_host_A": 0.42, "guest_Bader_charge_e": -0.86, "segregation_energy_eV": 0.3}}, {"form": "in place of Si, 1.1 Å from the plane", "such_places_per_nm2": 2.18, "r²SCAN": {"site_without_the_guest": {"neighbours": "4 Ni at a mean 2.38 Å and 5 Si at a mean 2.75 Å", "Voronoi_volume_A3": 15.5}, "guest_off_that_site_A": 0.43, "guest_to_neighbours_A": {"Si": [2.48, 2.52, 2.55, 2.56, 2.58, 2.77, 2.8], "Ni": [2.58, 2.67, 2.7, 2.77]}, "guest_Voronoi_volume_A3": 14.6, "largest_move_of_the_host_A": 0.9, "guest_Bader_charge_e": -0.36, "segregation_energy_eV": 0.31}}, {"form": "in place of Si, 3.6 Å from the plane (the tightest site)", "such_places_per_nm2": 2.18, "r²SCAN": {"site_without_the_guest": {"neighbours": "4 Ni at a mean 2.30 Å and 6 Si at a mean 2.69 Å", "Voronoi_volume_A3": 13.7}, "guest_to_neighbours_A": {"Ni": [2.4, 2.5, 2.53, 2.56], "Si": [2.46, 2.49, 2.6, 2.62, 2.62, 2.63]}, "guest_Voronoi_volume_A3": 13.7, "largest_move_of_the_host_A": 0.25, "guest_Bader_charge_e": -0.35, "segregation_energy_eV": 1.13}}], "lowest_form": {"segregation_energy_eV": {"r²SCAN": -0.44, "PBEsol": -0.29, "RPBE": -0.39}, "agreement": "The methods agree on the sign. In r²SCAN, PBEsol and RPBE the boundary binds the guest. They span 0.15 eV, or 34% of the largest."}, "cohesion": {"method": "The cell is parted at the weakest cut that was found for the clean boundary (others may be as weak) by 13 Å of vacuum, with a dipole correction, and relaxed. The change in the work of separation is the guest's energy on the faces less that in its lowest form at the boundary (Rice and Wang's measure), so a positive one strengthens it and a negative one embrittles it. This is ideal brittle parting, with no plasticity, and it matters only as far as the guest gathers there. r²SCAN relaxed 4 of the potential's forms on the faces.", "lab_check": "Too few measurements could be compared to pass or fail our changes to cohesion in conducting compounds. r²SCAN had the right sign for 0 of 2 guests that mechanical tests find to strengthen NiAl's boundaries, or for 2 of 2 with the guest left where the cut finds it. No other compound was checked.", "doubts": ["Some of these results are doubtful; see the notes after them."], "with_the_guest_in_its_lowest_form_on_or_just_under_either_face": {"form": "1.6 Å beneath the outermost plane of a face that ends in Si, though open to the vacuum, with one Si site left empty 2.4 Å away", "r²SCAN": {"site_without_the_guest": {"neighbours": "3 Si at a mean 2.38 Å and 1 Ni at a mean 2.59 Å"}, "guest_off_that_site_A": 2.35, "guest_to_neighbours_A": {"Si": [2.44, 2.46, 2.5, 2.52, 2.55, 2.58], "Ni": [2.6, 2.61]}, "largest_move_of_the_host_A": 1.15, "guest_Bader_charge_e": -0.48, "change_in_work_function_eV": 0.24, "segregation_energy_eV": 0.2}, "change_in_work_of_separation_eV_per_guest": {"r²SCAN": 0.64, "PBEsol": 0.3, "RPBE": 0.46}, "at_this_coverage": {"r²SCAN": {"J_m2": 0.11, "percent_of_the_clean_work": 4.7}}, "agreement": "The methods agree on the sign. In r²SCAN, PBEsol and RPBE it raises the work of separation of the boundary. They span 0.34 eV, or 53% of the largest."}, "with_the_guest_left_where_that_cut_finds_it": {"form": "in place of Si, 1.6 Å beneath the outermost plane of a face, though open to the vacuum", "r²SCAN": {"site_without_the_guest": {"neighbours": "2 Ni at a mean 2.33 Å and 5 Si at a mean 2.58 Å"}, "guest_to_neighbours_A": {"Si": [2.31, 2.41, 2.42, 2.44, 2.67], "Ni": [2.56, 2.56]}, "largest_move_of_the_host_A": 0.26, "guest_Bader_charge_e": -0.59, "change_in_work_function_eV": 0.15}, "at_this_coverage": {"r²SCAN": {"J_m2": 0.24, "percent_of_the_clean_work": 9.9}}}, "notes_on_the_results": {"doubts": ["A form that counts on the faces moves three or more of the host's atoms by over 0.6 Å in this narrow cell, so its energy may depend on the coverage. ", "Relaxed again without the guest, the host of the form that the cut leaves ends in another form, 0.23 eV below the clean parted cell in r²SCAN. The guest's energies there count from that host. If it takes that form only once the guest has gone, they're too high by as much.", "So its faces are metastable, and the value of a guest that disturbs them is unsure by up to about 0.9 eV."]}}, "structure": {"about": "The lowest form at the boundary, relaxed in r²SCAN, in Å, from the guest outwards. The boundary is normal to z.", "cell": [[5.386, 8.516, 0.0], [-5.386, 8.516, 0.0], [0.0, 0.0, 24.56]], "atoms": "Ru 0.00 0.00 0.00; Si 1.38 -1.64 -0.90; Si -1.37 0.86 -1.66; Si 1.33 0.84 -1.71; Si -1.34 -1.80 -0.78; Ni -0.13 0.78 2.27; Si 1.38 2.19 1.23; Si -1.49 2.34 1.17; Si 1.21 -1.10 2.74; Si -1.47 -1.09 2.74; Ni 2.48 -2.27 1.08; Ni 2.56 2.52 -0.79; Ni -2.80 -2.25 1.09; Ni -0.01 1.75 -3.40; Ni 0.11 -3.34 -1.87; Ni -2.67 -0.83 -2.62; Ni -2.85 2.50 -0.77; Ni 2.74 -0.84 -2.62; Si 1.25 -4.13 -0.11; Ni -1.30 -4.13 -0.06; Si 1.22 1.41 3.91; Si -3.91 -1.67 -0.86; Si -1.35 3.46 -2.36; Si -1.49 1.41 3.90; Si 3.95 0.93 -1.73; Si 3.92 -1.92 -0.77; Si -1.30 -2.49 -3.43; Si -1.31 0.05 -4.24; Si 1.35 0.05 -4.23; Si -4.02 0.84 -1.72; Si 1.40 -2.49 -3.47; Si 1.37 3.43 -2.57; Ni -1.29 4.33 -0.06; Si 1.25 4.36 -0.09; Si 1.25 -3.78 2.24; Si -1.47 -3.77 2.14; Si 3.86 2.40 1.20; Ni -0.13 -2.85 3.77; Si 3.86 -1.12 2.74; Si -4.12 -1.11 2.73; Ni 2.56 3.08 3.11; Ni -2.83 3.08 3.12; Si 5.24 -0.09 0.01; Ni 2.57 -0.34 4.61; Si 1.27 4.76 2.23; Ni 0.03 -1.62 -5.16; Si -1.49 4.75 2.13; Ni -2.83 -0.34 4.62; Ni 0.11 5.21 -1.84; Si 3.93 1.38 3.78; Si -1.35 -5.05 -2.38; Si -4.18 1.37 3.82; Si -1.31 2.62 -5.06; Si 1.37 2.62 -5.05; Si -4.03 0.03 -4.26; Si 1.38 -5.10 -2.58; Si 4.08 0.02 -4.26; Si 1.23 -2.00 5.44; Si -1.48 -2.00 5.44; Ni -0.15 2.29 5.61; Si 1.20 3.96 4.73; Si -1.45 3.98 4.69; Si 1.23 0.56 6.33; Ni -2.64 -4.22 -4.24; Si 1.39 -6.26 1.26; Si -1.51 0.56 6.33; Ni -2.67 0.92 -5.90; Ni 2.71 0.91 -5.89; Ni -2.63 4.30 -4.24; Si 1.20 -4.55 4.74; Si -1.45 -4.54 4.69; Ni -0.13 5.67 3.75; Si -1.32 -3.33 -5.95; Si 1.41 -3.32 -5.95; Si 3.91 -2.00 5.42; Si -1.32 -0.77 -6.84; Si 1.38 -0.77 -6.84; Si -1.28 6.02 -3.45; Si 1.39 6.02 -3.48; Ni -0.13 -1.14 7.11; Si 3.89 0.55 6.32; Ni 0.05 3.49 -6.74; Si -4.17 0.56 6.32; Ni 0.00 -6.79 -3.40; Ni 2.58 -3.68 6.37; Si -1.29 1.79 -7.54; Ni -2.81 -3.69 6.37; Si -1.32 -5.90 -5.05; Si 1.38 -5.90 -5.05; Si 1.36 1.77 -7.58; Si -4.00 -0.77 -6.84; Si 4.06 -0.77 -6.84; Si 1.22 3.14 7.25; Si -1.33 5.18 -5.96; Si 1.41 5.18 -5.96; Si -1.48 3.14 7.26; Ni -0.11 -7.81 2.05; Ni -0.15 -6.26 5.53; Ni 0.05 -5.02 -6.73; Ni -2.66 -2.44 -7.66; Ni 2.72 -2.44 -7.66; Ni 0.03 0.07 -8.51; Ni 2.54 1.44 8.04; Si 1.22 6.51 5.43; Si 1.22 -2.80 8.02; Ni 0.04 6.88 -5.18; Si -1.45 -2.81 8.03; Ni -2.86 1.44 8.04; Si 4.09 1.79 -7.53; Si -4.03 1.77 -7.58; Si 1.20 -0.29 8.83; Si -1.49 -0.28 8.81; Si 1.21 -5.39 7.21; Si -1.47 -5.39 7.22; Si -1.29 -4.14 -8.45; Si 1.36 -4.14 -8.47; Si -1.30 4.38 -8.45; Si 3.90 -0.28 8.80; Si 1.36 4.37 -8.48; Si -1.34 -1.65 -9.53; Si 1.42 -1.65 -9.52; Ni -0.09 4.01 8.91; Si -4.19 -0.29 8.83; Ni -2.66 2.67 -9.14; Ni 2.73 2.67 -9.14; Si 1.22 5.71 8.03; Si -1.45 5.70 8.03; Ni -0.09 -4.51 8.88; Si -1.47 2.30 9.72; Si -1.35 1.02 -10.02; Ni 2.56 -1.94 9.67; Ni -0.13 7.36 7.11; Si 1.26 2.27 9.92; Ni -2.82 -1.94 9.67; Si 1.38 1.00 -10.13; Ni -0.20 0.53 10.43; Si -3.97 -1.65 -9.53; Si 4.04 -1.65 -9.53; Si 3.92 2.31 9.71; Ni 0.02 -3.48 -10.21; Si 4.04 1.02 -10.02; Si -4.01 1.00 -10.13; Si -1.44 -3.61 10.57; Si 1.34 -3.71 10.56; Ni 0.02 5.04 -10.21; Ni -2.61 -0.47 -11.18; Ni 2.78 -0.47 -11.18; Si -1.53 -1.12 11.43; Si 1.35 -0.85 11.52; Si -1.48 3.50 -11.00; Si 1.44 3.36 -11.06; Si 1.34 4.80 10.56; Si -1.44 4.90 10.57; Si 1.25 -6.25 9.92; Ni 0.03 -8.44 -8.51; Si 3.86 -1.12 11.43; Si -1.48 -5.02 -11.00; Si -4.03 -0.85 11.52; Ni -2.61 3.23 11.52; Ni 2.77 3.23 11.52; Si 1.44 -5.16 -11.06; Si -1.30 1.39 12.20; Ni 1.19 1.41 12.22; Si 0.08 -2.69 -12.25; Si 4.09 1.39 12.20; Ni -4.19 1.41 12.22; Ni -0.20 -7.99 10.43; Si 0.08 5.82 -12.25"}, "run_times": ["relaxations with the learned potential PET-MAD, which propose the guest's sites, 3 runs (96 to 168 atoms): 57 to 852 s each on 16 vCPUs (AMD EPYC).", "r²SCAN relaxation, 16 runs (96 to 168 atoms): 52 to 916 s each on 8 vCPUs (AMD EPYC, AMD EPYC 9755, Intel Xeon).", "r²SCAN single point, with a search for lower electronic states, in the DFT code, 4 runs (96 atoms): 416 to 625 s each on 8 vCPUs (AMD EPYC, Intel Xeon).", "PBEsol stresses of the perfect crystal, for its lattice, in the DFT code (3 atoms): 6 s on 16 vCPUs (AMD EPYC).", "PBEsol single point, with a search for lower electronic states, in the DFT code, 2 runs (96 atoms): 155 to 194 s each on 8 vCPUs (AMD EPYC, Intel Xeon).", "RPBE stresses of the perfect crystal, for its lattice, in the DFT code (3 atoms): 6 s on 16 vCPUs (AMD EPYC).", "RPBE single point, with a search for lower electronic states, in the DFT code, 2 runs (96 atoms): 210 to 711 s each on 8 vCPUs (AMD EPYC, Intel Xeon).", "r²SCAN single point, with a search for lower electronic states, in the DFT code, 5 runs (168 to 324 atoms): 38 to 87 s each on one H100.", "r²SCAN single point, with a search for lower electronic states, in the DFT code, 10 runs (168 atoms): 503 to 2,067 s each on 16 vCPUs (AMD EPYC, Intel Xeon).", "PBEsol single point, with a search for lower electronic states, in the DFT code (168 atoms): 342 s on 16 vCPUs (Intel Xeon).", "PBEsol single point, with a search for lower electronic states, in the DFT code, 2 runs (168 atoms): 21 to 25 s each on one H200.", "RPBE single point, with a search for lower electronic states, in the DFT code (168 atoms): 286 s on 16 vCPUs (Intel Xeon).", "RPBE single point, with a search for lower electronic states, in the DFT code, 2 runs (168 atoms): 23 s each on one H200.", "r²SCAN relaxation (168 atoms): 20 s on one H200.", "r²SCAN relaxation, 9 runs (168 to 324 atoms): 152 to 701 s each on 16 vCPUs (AMD EPYC, AMD EPYC 9755, Intel Xeon).", "r²SCAN single point, with a search for lower electronic states, in the DFT code (168 atoms): 51 s on one H200.", "PBEsol single point, with a search for lower electronic states, in the DFT code, 3 runs (168 atoms): 24 to 25 s each on one H100.", "RPBE single point, with a search for lower electronic states, in the DFT code, 3 runs (168 atoms): 26 to 29 s each on one H100."]}